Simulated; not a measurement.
{"formula": "Ca3Ag3SiP2", "space_group": "P-62m", "property": "relaxed structure and formation energy", "method": {"name": "r²SCAN", "program": "dft", "known_error": "On compounds other than oxides and halides in our tests, it missed measured formation enthalpies by 0.06 eV per atom and volumes by 1.6% on average. Its competing phases and elements may have used one too. Put on one zero, their energies agreed within 0.13 meV per atom in nine of ten, but about one magnetic run in fifty ended in another state."}, "notes": ["A learned potential took the relaxation's first steps, and DFT finished it. No distortion of lower symmetry was looked for, except any that an order of spins or orbitals brings, so the crystal may be unstable against one.", "The hull is built from a list of measured and predicted phases of these elements, in the same method. Most of those were relaxed by a learned potential and then loosely by DFT, which in a few left the potential's cell as it was.", "In our tests the cohesive energies of 22 transition metals missed by 0.4 eV per atom on average, and a compound carries its elements' errors in proportion.", "The states at the Fermi level are averaged over about 0.1 eV.", "Our list of phases has no other structure of this formula, so none was compared."], "structure": {"cell": {"a": 7.112, "c": 4.112}, "sites": [["Ca", "3f", 0.4259, 0, 0], ["Ag", "3g", 0.7569, 0, 0.5], ["Si", "1a", 0, 0, 0], ["P", "2d", "1/3", "2/3", 0.5]], "relaxed_in": "r²SCAN", "before_relaxation": {"source": "a calculated one, made by putting other elements into a structure from the Materials Project or the Crystallography Open Database and relaxing it with the learned potential PET-OMat", "space_group": "P-62m", "cell": {"a": 7.164, "c": 4.113}, "sites": [["Ca", "3f", 0.4235, 0, 0], ["Ag", "3g", 0.7556, 0, 0.5], ["Si", "1a", 0, 0, 0], ["P", "2d", "1/3", "2/3", 0.5]]}}, "values": {"formation_energy_eV_per_atom": -0.742, "energy_above_hull_meV_per_atom": 22, "cohesive_energy_eV_per_atom": 3.66, "band_gap_eV": 0.0, "states_at_fermi_level_per_eV_per_atom": 0.23, "unenhanced_sommerfeld_coefficient_mJ_per_K2_per_mol_of_atoms": 0.54, "density_g_per_cm3": 4.92, "volume_Å3_per_atom": 20.02, "magnetic_order": "none", "dimensions_of_bonding": 3, "is_polar": false, "nearest_neighbours_Å": {"Ag–Si": 2.69, "Ag–P": 2.75, "Ca–P": 2.95}, "neighbours": {"Ca": "4 P at 2.95 Å, 1 Si at 3.03 Å and 6 Ag (2 at 3.13 and 4 at 3.34 Å)", "Ag": "2 Si at 2.69 Å, 2 P at 2.75 Å, 2 Ag at 2.99 Å and 6 Ca (2 at 3.13 and 4 at 3.34 Å)", "Si": "6 Ag at 2.69 Å and 3 Ca at 3.03 Å", "P": "3 Ag at 2.75 Å and 6 Ca at 2.95 Å [PAg₃Ca₆ tricapped trigonal prism]"}, "shortest_distances_of_other_pairs_Å": {"Ca–Ca": 3.67}, "lowest_mixture_of_other_formulas": [{"formula": "Ca4P3", "space_group": "Pbam", "share_of_atoms": 0.346, "formation_energy_eV_per_atom": -1.341, "structure_is_by_analogy": true}, {"formula": "Ag", "share_of_atoms": 0.302}, {"formula": "Ca2AgSi3", "space_group": "Fmmm", "share_of_atoms": 0.185, "formation_energy_eV_per_atom": -0.516, "structure_is_from": "the Materials Project"}, {"formula": "Ca4SiP4", "space_group": "P-43n", "share_of_atoms": 0.167, "formation_energy_eV_per_atom": -1.228, "structure_is_from": "the Materials Project"}], "energy_above_that_mixture_meV_per_atom": 22}, "notes_on_the_results": {"notes": ["Through its 4 P, Ca shares edges with 6 Ca, and corners with 8 Ca (Ca–P–Ca 138°). That count leaves out Ag and Si.", "The formation energy is relative to fcc Ca, fcc Ag, diamond Si and black P (measured enthalpies usually start from red P or else from white P, which lies higher).", "No lower state came from starting with parallel or opposed spins."]}, "run_times": {"relaxation_and_ground_state": ["The learned potential PET-MAD, first guess at the structure, which DFT may not use (9 atoms): 11 s on 4 vCPUs (AMD EPYC).", "r²SCAN single point, 10 runs: from 10 s (9 atoms, 225 k-points, light settings) to 40 s (18 atoms, 5×5×5 k-mesh, spin-polarised, light settings) on 4 vCPUs (AMD EPYC), summing to 3.2 min.", "r²SCAN single point, 2 runs (18 atoms, spin-polarised, light settings): 29 s (180 k-points) and 30 s (162 k-points) on 16 vCPUs (AMD EPYC).", "r²SCAN relaxation (9 atoms, 243 k-points, 5 steps): 27 s on 4 vCPUs (AMD EPYC).", "r²SCAN relaxation (9 atoms, 588 k-points, 4 steps): 11 s on 16 vCPUs (AMD EPYC).", "r²SCAN single point with band energies (9 atoms, 360 k-points, bands at 120 k-points): 15 s on 16 vCPUs (AMD EPYC).", "Together these used 38 vCPU-minutes."]}}